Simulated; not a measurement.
{"material": "amorphous P₀.₉Pr₀.₁O₂.₄ on GaN", "family": "amorphous insulators on GaN and silicon carbide", "design": {"channel": "GaN", "host": "P", "guest": "Pr", "share": 0.1, "nitrogen": 0}, "what": "one cell of amorphous P₀.₉Pr₀.₁O₂.₄", "formula": "Pr3O77P29", "method": "Quenched from the melt with the learned potential PET-MAD, which also gave the vibrations, and relaxed with its cell in r²SCAN (our DFT code). The gap with vibrations is from one snapshot, so its difference from the gap at rest is noisy. A gap is at Γ. It passes over one filled level for every 20 anions, and up to as many empty ones that are spread over fewer than ten atoms. The optical permittivity is from r²SCAN in VASP.", "check_against_measurements": {"summary": "Barriers for holes were compared with 18 photoemission values from three groups, mostly of simple oxides on GaN. A change of insulator within one group's values was 0.63 eV off, against 1.03 eV for predicting no change, but among the metal oxides alone it was hardly better than predicting no change. Barriers for electrons failed the same check (1.6 eV off, no better than no change), and oxynitrides, the interface's own dipole and the other properties are unchecked.", "properties": {"barrier for holes": {"bar": "missed, with an error in a change of 0.63 eV, where 0.5 was allowed and predicting no change gives 1.03", "least_change_taken_as_resolved": "0.65 eV"}}, "failed": {"barrier for electrons": "an error in a change of 1.63 eV, against a bar of 0.50 and 1.60 for predicting no change"}}, "known_limit": "Against 12 measured cases on GaN and SiC, ten of this method's conduction edges were within about 0.8 eV, as often high as low. MgO's was about 3 eV too low, and that of an oxide of Al and Ti 1.5 eV too high. So a change in the barrier for electrons between insulators was no better than predicting none. Where our DFT code holds a lanthanide's 4f shell in the core, it uses pslibrary's PAW files with an added f projector. That projector was set by agreement with VASP, so a repeat in VASP isn't wholly independent.", "caveats": ["The learned potential treated Pr as La. DFT has Pr with its 4f shell in the core, so the edges leave out any 4f levels.", "By our own rule, a cell is partly crystallised if its cations' strongest Bragg peak is over half a perfect crystal's. Glassy ones have 0.15 to 0.4 of it, and some lie between.", "The hybrid's gaps of these glasses can miss those of real films by about 2 eV either way. Silica's is 9.9 eV against a measured 8.9 (Afanas'ev and Stesmans, 2000), and MgO's barriers on GaN are 2.3 eV for holes and 0.1 for electrons, against a measured 1.2 and 2.8 (Supardan and colleagues, 2019)."], "quench_ps": 14.1, "partly_crystallised": false, "density_g_cm3": 2.364, "optical_permittivity_zz": 2.087, "gap_ev": {"r2scan": 5.484, "hse06": 6.643, "dielectric_dependent_pbe0": 9.88, "dielectric_dependent_pbe0_with_vibrations": 9.634}, "cations": {"P": {"anions_around": 4.034, "median_bond_angstrom": 1.569}, "Pr": {"anions_around": 7.667, "median_bond_angstrom": 2.508}}, "largest_force_left_ev_angstrom": 0.171, "structure_from_learned_potential": {"lattice_angstrom": [[12.642, 0.0, 0.0], [0.0, 12.642, 0.0], [0.0, 0.0, 12.642]], "sites_fractional": [["P", 0.1218, 0.092, 0.9889], ["O", 0.7269, 0.244, 0.0823], ["O", 0.9498, 0.3986, 0.8414], ["O", 0.11, 0.9709, 0.2983], ["P", 0.1898, 0.5968, 0.911], ["O", 0.5292, 0.4759, 0.8825], ["O", 0.7966, 0.3832, 0.9638], ["P", 0.2714, 0.9696, 0.8811], ["O", 0.0086, 0.3242, 0.0751], ["O", 0.4964, 0.1992, 0.5931], ["O", 0.6494, 0.9183, 0.5568], ["O", 0.8852, 0.113, 0.7469], ["O", 0.9723, 0.7978, 0.8706], ["P", 0.3197, 0.8946, 0.392], ["O", 0.9596, 0.9737, 0.1631], ["P", 0.4161, 0.6165, 0.6274], ["O", 0.2244, 0.1601, 0.3327], ["O", 0.3576, 0.3758, 0.6459], ["O", 0.3288, 0.9116, 0.2788], ["O", 0.2119, 0.8143, 0.6842], ["O", 0.2105, 0.0764, 0.8951], ["O", 0.2331, 0.6578, 0.8118], ["O", 0.7085, 0.134, 0.7514], ["O", 0.6098, 0.3812, 0.6786], ["P", 0.2823, 0.1302, 0.4434], ["O", 0.2647, 0.4357, 0.4702], ["P", 0.069, 0.4215, 0.8071], ["O", 0.6475, 0.4108, 0.1655], ["O", 0.7726, 0.4332, 0.7784], ["O", 0.7815, 0.9976, 0.894], ["O", 0.8335, 0.9149, 0.4782], ["O", 0.3483, 0.3366, 0.9278], ["P", 0.3574, 0.4178, 0.5346], ["P", 0.819, 0.6078, 0.5636], ["O", 0.6272, 0.2811, 0.9103], ["P", 0.0384, 0.5536, 0.6107], ["P", 0.53, 0.5744, 0.82], ["O", 0.8578, 0.5671, 0.91], ["O", 0.7785, 0.0774, 0.5703], ["O", 0.6553, 0.0624, 0.3244], ["O", 0.4691, 0.1214, 0.816], ["P", 0.1213, 0.2264, 0.3044], ["O", 0.9319, 0.0289, 0.3539], ["O", 0.1619, 0.2939, 0.2075], ["P", 0.0074, 0.0274, 0.2538], ["P", 0.7972, 0.0955, 0.837], ["O", 0.327, 0.9823, 0.7679], ["O", 0.1963, 0.8336, 0.409], ["O", 0.2833, 0.5228, 0.9346], ["P", 0.3156, 0.4172, 0.0085], ["P", 0.2081, 0.7012, 0.6955], ["O", 0.2102, 0.8747, 0.909], ["P", 0.8665, 0.7832, 0.9205], ["O", 0.433, 0.5575, 0.7375], ["O", 0.7636, 0.696, 0.6186], ["P", 0.4803, 0.2323, 0.4832], ["O", 0.0638, 0.277, 0.3886], ["O", 0.3881, 0.8409, 0.4685], ["O", 0.0923, 0.5295, 0.8686], ["O", 0.2474, 0.1895, 0.5349], ["Pr", 0.639, 0.797, 0.7185], ["P", 0.6351, 0.1741, 0.3146], ["O", 0.7666, 0.7679, 0.8628], ["O", 0.0959, 0.7822, 0.2357], ["O", 0.1523, 0.6667, 0.9959], ["O", 0.3801, 0.4484, 0.0978], ["O", 0.3855, 0.9813, 0.9366], ["P", 0.6668, 0.2995, 0.1802], ["P", 0.1056, 0.848, 0.3315], ["O", 0.9985, 0.8472, 0.3999], ["O", 0.1489, 0.0071, 0.0683], ["O", 0.6344, 0.5699, 0.7391], ["O", 0.015, 0.0967, 0.9447], ["O", 0.8136, 0.2661, 0.6256], ["P", 0.7986, 0.1586, 0.6614], ["O", 0.8016, 0.9118, 0.6811], ["P", 0.7301, 0.2771, 0.9624], ["P", 0.6871, 0.4667, 0.693], ["O", 0.5244, 0.929, 0.7935], ["P", 0.7605, 0.949, 0.5773], ["O", 0.7312, 0.2536, 0.281], ["P", 0.9498, 0.9512, 0.4548], ["O", 0.4875, 0.7076, 0.6197], ["O", 0.2919, 0.6362, 0.6269], ["O", 0.1937, 0.394, 0.0449], ["O", 0.1387, 0.3342, 0.8294], ["P", 0.121, 0.3042, 0.0872], ["O", 0.7473, 0.4995, 0.5933], ["O", 0.4465, 0.35, 0.468], ["Pr", 0.0676, 0.8379, 0.048], ["O", 0.067, 0.538, 0.5021], ["O", 0.0987, 0.6483, 0.6708], ["O", 0.4296, 0.5301, 0.542], ["O", 0.0475, 0.1422, 0.2371], ["O", 0.5858, 0.231, 0.4141], ["O", 0.0636, 0.4547, 0.6876], ["O", 0.5346, 0.6855, 0.8554], ["P", 0.8457, 0.4586, 0.8759], ["O", 0.8736, 0.7891, 0.0379], ["O", 0.5712, 0.2194, 0.2113], ["P", 0.4426, 0.0072, 0.8225], ["O", 0.9208, 0.5798, 0.642], ["O", 0.8459, 0.6051, 0.4526], ["O", 0.1674, 0.201, 0.0352], ["O", 0.8104, 0.1964, 0.9129], ["O", 0.4046, 0.1614, 0.4124], ["O", 0.2811, 0.0093, 0.4496], ["Pr", 0.4636, 0.3039, 0.7828], ["O", 0.0107, 0.999, 0.5389]]}, "structure_after_r2scan": {"lattice_angstrom": [[12.495, 0.17, -0.219], [0.17, 12.579, -0.228], [-0.219, -0.228, 11.418]], "sites_fractional": [["P", 0.1238, 0.1234, 0.9834], ["O", 0.7545, 0.2795, 0.1262], ["O", 0.9445, 0.4071, 0.8217], ["O", 0.1125, 0.9784, 0.2854], ["P", 0.1755, 0.6133, 0.9008], ["O", 0.5236, 0.4874, 0.8869], ["O", 0.8072, 0.3982, 0.9741], ["P", 0.2582, 0.9789, 0.862], ["O", 0.0084, 0.3519, 0.0749], ["O", 0.4974, 0.1784, 0.6328], ["O", 0.6617, 0.9145, 0.5357], ["O", 0.9327, 0.1478, 0.7407], ["O", 0.9543, 0.7409, 0.8381], ["P", 0.3339, 0.9127, 0.3688], ["O", 0.9337, 0.9934, 0.1705], ["P", 0.3953, 0.6089, 0.6043], ["O", 0.2107, 0.1662, 0.3611], ["O", 0.3661, 0.3702, 0.6607], ["O", 0.3377, 0.9611, 0.2547], ["O", 0.1899, 0.8093, 0.6336], ["O", 0.2137, 0.0974, 0.8903], ["O", 0.2149, 0.6683, 0.7891], ["O", 0.7718, 0.1079, 0.8015], ["O", 0.6037, 0.3705, 0.6877], ["P", 0.2753, 0.1213, 0.4748], ["O", 0.2742, 0.3813, 0.4527], ["P", 0.0665, 0.4274, 0.7877], ["O", 0.6117, 0.415, 0.2021], ["O", 0.7623, 0.47, 0.7797], ["O", 0.9147, 0.0036, 0.9125], ["O", 0.8591, 0.8938, 0.4906], ["O", 0.3534, 0.3558, 0.9602], ["P", 0.3664, 0.3919, 0.5328], ["P", 0.7908, 0.5788, 0.5117], ["O", 0.6537, 0.2751, 0.9275], ["P", 0.022, 0.5413, 0.5647], ["P", 0.5138, 0.5829, 0.8159], ["O", 0.8744, 0.5749, 0.9304], ["O", 0.7969, 0.0609, 0.5852], ["O", 0.7309, 0.0685, 0.3238], ["O", 0.4686, 0.1144, 0.8599], ["P", 0.1062, 0.2372, 0.3405], ["O", 0.9548, 0.0339, 0.3925], ["O", 0.1427, 0.3148, 0.2449], ["P", 0.0005, 0.0391, 0.266], ["P", 0.9013, 0.113, 0.8705], ["O", 0.3259, 0.9958, 0.7496], ["O", 0.2266, 0.8281, 0.36], ["O", 0.2682, 0.5352, 0.9311], ["P", 0.314, 0.4497, 0.0322], ["P", 0.1853, 0.6981, 0.6571], ["O", 0.1758, 0.8993, 0.869], ["P", 0.8531, 0.7156, 0.8971], ["O", 0.4061, 0.5702, 0.7342], ["O", 0.7376, 0.6763, 0.5616], ["P", 0.487, 0.2028, 0.5083], ["O", 0.0482, 0.2795, 0.4391], ["O", 0.4179, 0.8603, 0.4383], ["O", 0.0805, 0.5408, 0.85], ["O", 0.2483, 0.1714, 0.5862], ["Pr", 0.6254, 0.7839, 0.6903], ["P", 0.6653, 0.164, 0.3358], ["O", 0.7501, 0.7064, 0.8283], ["O", 0.0808, 0.7946, 0.1989], ["O", 0.1381, 0.6898, 0.9903], ["O", 0.3752, 0.5062, 0.1232], ["O", 0.3666, 0.9626, 0.9388], ["P", 0.6639, 0.3132, 0.2188], ["P", 0.1163, 0.8536, 0.3062], ["O", 0.0306, 0.8461, 0.4065], ["O", 0.1144, 0.0307, 0.0568], ["O", 0.6038, 0.5693, 0.71], ["O", 0.0242, 0.1636, 0.9171], ["O", 0.7794, 0.2539, 0.6397], ["P", 0.8116, 0.1506, 0.6838], ["O", 0.7933, 0.8891, 0.7007], ["P", 0.7578, 0.2834, 0.9895], ["P", 0.6694, 0.4641, 0.6807], ["O", 0.5204, 0.9244, 0.7886], ["P", 0.7712, 0.9353, 0.5842], ["O", 0.7239, 0.2791, 0.3396], ["P", 0.9742, 0.9393, 0.4835], ["O", 0.4619, 0.7003, 0.5874], ["O", 0.2694, 0.6232, 0.5876], ["O", 0.1973, 0.4184, 0.0807], ["O", 0.1399, 0.3429, 0.8218], ["P", 0.1197, 0.3306, 0.1086], ["O", 0.7242, 0.4775, 0.5653], ["O", 0.4704, 0.3228, 0.4801], ["Pr", 0.0198, 0.8592, 0.0055], ["O", 0.0539, 0.5219, 0.446], ["O", 0.0757, 0.6432, 0.6301], ["O", 0.4202, 0.5098, 0.5234], ["O", 0.0331, 0.1571, 0.2549], ["O", 0.5914, 0.1665, 0.444], ["O", 0.058, 0.4486, 0.6535], ["O", 0.524, 0.6953, 0.8535], ["P", 0.8486, 0.4685, 0.8781], ["O", 0.8542, 0.7667, 0.018], ["O", 0.5941, 0.2055, 0.2235], ["P", 0.4397, 0.0026, 0.831], ["O", 0.902, 0.5619, 0.5957], ["O", 0.8091, 0.5532, 0.3895], ["O", 0.1718, 0.2229, 0.0526], ["O", 0.8506, 0.204, 0.964], ["O", 0.3969, 0.1428, 0.4355], ["O", 0.2689, 1.0, 0.4609], ["Pr", 0.4749, 0.2975, 0.8154], ["O", 0.0278, 0.9753, 0.5913]]}, "run_times": ["r²SCAN and HSE06 on the channel's crystal in our DFT code (4 atoms): 11 s on 16 vCPUs (Intel Xeon).", "melt, quench and vibrations of the glass with PET-MAD, 6 runs (109 atoms): 1,444 to 2,428 s each on 4 vCPUs (AMD EPYC, Intel Xeon).", "r²SCAN relaxation of the glass in our DFT code, 6 runs (109 atoms): 624 to 839 s each on 16 vCPUs (Intel Xeon).", "levels of the glass in our DFT code, once with HSE06 and twice with dielectric-dependent PBE0, 6 runs (109 atoms): 352 to 709 s each on 16 vCPUs (Intel Xeon).", "melt and quench of the insulator on the channel with PET-MAD, 10 runs (286 atoms): 937 to 1,211 s each on 16 vCPUs (AMD EPYC, Intel Xeon).", "r²SCAN relaxation of the stack in our DFT code, 10 runs (376 atoms): 706 to 2,270 s each on 16 vCPUs (Intel Xeon)."]}